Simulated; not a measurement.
{"step": "Rh(acac)(cod)* + O* → Rh(CH3C(O)CHC(CH2)O)(cod)* + OH*", "covered_by": "O*, 12 in the cell, or 7.6 a nm²", "abbreviations": {"acac": "acetylacetonate, C5H7O2", "cod": "1,5-cyclooctadiene, C8H12"}, "face": "Rh(111)", "about": "Part of a network of reactions for the thermal atomic layer deposition of Rh on itself. The slab was cut from the crystal at rev-vdW-DF2's lattice (a = 3.811 Å), and is 6.6 Å thick, with its lowest 50% of atoms held. In rev-vdW-DF2's tests of this slab with Cl, CO and an adatom, a finer k-mesh than the energies' moved an energy of adsorption by up to 0.01 eV (0.6%), a wider cell (where the site was the same) by 0.04 eV (2.1%), and more held layers by 0.06 eV (3.0%), where the percentages are of those energies' mean size. The clean slab has no moment in rev-vdW-DF2, but r²SCAN+rVV10 has a magnetic state that is 3 meV an atom lower, which isn't used.", "method": "Plane-wave PAW DFT in our DFT code. rev-vdW-DF2 made the structures and vibrations, from starts that learned potentials proposed, and r²SCAN+rVV10, optB88-vdW and RPBE are single points on those structures. optB88-vdW is close kin to rev-vdW-DF2, so their agreement shows little. RPBE has no dispersion, so it binds large fragments too weakly, to the slab and to each other. A star marks what is adsorbed. Energies are electronic, with no zero-point energy unless they say so. PET-MAD ran with D3 dispersion. The slab is Rh100, with its lowest 50 atoms held, in a cell of 1.57 nm² by 25 Å, with a dipole correction. Its k-mesh is 2×2 shifted for structures and 3×3 for energies, which are extrapolated from a Gaussian smearing of 0.2 eV. Each energy had a search for lower electronic states. rev-vdW-DF2's also tested for a magnet, and the other methods have spin only where it found one. In a bond or a structure the slab's atoms are marked (s) and the layer's (l), and z is from the slab's highest atom under the layer alone. Atoms count as bonded within 1.22 times the sum of their covalent radii plus 0.1 Å, and hollows of different stacking aren't told apart. Wavenumbers are with the slab held still, so by the reduced mass the stretch of a bond to one of its atoms is too low, by up to about half where that atom is much the lighter. The layer is held still too, so the stretch of a heavy atom's bond to one of its light atoms can be several times too low. The layer's copies are spectators, and whatever the equation names is added to them. Every structure has that same count, which stay whole on the slab but are arranged anew, and its energy is taken against the layer alone, as its own search arranged it, which needn't be the lowest way. What is added can squeeze the spectators into the rest of a small cell, which can cost more than on a wide face at this coverage. Only a metal atom that is added, bare or in a complex, may bond to spectators, and not if one of its ligands is their like. Any other bond to one counts as another species, and so as another step. Whether such a layer would form, or last at a process's temperature, isn't tested here. Each reactant and product is at its lowest found, in a cell of its own with the whole layer. But Rh(acac)(cod)* was sought by landing the free molecule, so a lower form may lie behind a barrier. A path may pass through such a form, and the values still count from the given one.", "the_layer_alone_in_rev-vdW-DF2": {"copies_by_their_bonds": {"O to 3 Rh": 12}}, "search": "The learned potential PET-MAD began 18 scans and 40 guesses with the bonds half made, tried tops in 64 further arrangements of the spectators, and refined the lowest. DFT tried 3 of its lowest paths, and a lower one may exist. Moves between sites, of the spectators too, are taken to be faster than the step.", "known_errors": ["Against 15 barriers of small molecules on Ru, Rh, Ir and NiAl, derived from measurements (three are those of functionals that match molecular beams, one of them RPBE), the mean absolute error was 0.41 eV (46% of the mean size) in rev-vdW-DF2, 0.50 (55%) in r²SCAN+rVV10, 0.35 (39%) in optB88-vdW and 0.16 (18%) in RPBE. On average rev-vdW-DF2 put the 7 from the gas 0.56 eV (77%) too low, the 5 splittings on the surface 0.29 eV (31%) too low and the 3 recombinations 0.28 eV (22%) too high. In rev-vdW-DF2, 29 differences between them of over 0.2 eV (0.87 on average) were 58% off, and 86% had the right sign. So rev-vdW-DF2 missed our pass mark (0.2 eV and 25%, with differences under 50% off and 85% right in sign). RPBE met it. Trends between faces are barely tested. No measured case had a halogen, a precursor or a large ligand, or was on Mo or a silicide.", "In all 26 whole reactions that were checked against tabulated enthalpies (of metal halides, carbonyls and RuO₄), all four methods put the way from the gaseous precursor to the film too far uphill, by a mean 1.6 to 1.9 eV a molecule (47% to 57% of the mean size). Their spread doesn't show this error, and how it's shared among the steps is unknown.", "That check is of clean faces. Among spectators only two values were checked, water's binding among O on Ru and CO's barrier to burning among O on Rh (with 0.44 of a layer, against the measured 0.5), and the mean absolute error was 0.18 eV (20% of the mean size) in rev-vdW-DF2, 0.33 (37%) in r²SCAN+rVV10, 0.18 (21%) in optB88-vdW and 0.27 (30%) in RPBE. These are too few for a pass.", "A lower arrangement may exist. A fragment that is no step's reactant has seldom had such a start.", "Of 161 random states and tops on covered faces, a search twice as long from another seed found one lower by over 0.1 eV for 29 (18%), by 1.12 eV at most, and only a higher one for 25. It found one for 1 of the 2 that had none.", "In 14 random cases with no spin in the narrower cells, VASP's r²SCAN+rVV10 gave the saddles' heights over their two ends within 0.008 eV of this program's on average (1.0% of their mean size), and 0.04 eV at worst."], "outcome": "The top is a saddle that was converged on DFT's forces, with a negative curvature along its mode. DFT relaxations from its two sides gave the structures before and after it. Those could stop at 0.05 eV/Å, so either may be a shelf and no true minimum.", "top_above_the_reactants_eV": {"covered": {"rev-vdW-DF2": 1.34, "r²SCAN+rVV10": 1.4, "optB88-vdW": 1.42, "RPBE": 1.81, "range": "0.47 eV, 31% of their mean size (0.08 eV without RPBE)"}, "clean": {"rev-vdW-DF2": 1.04, "r²SCAN+rVV10": 1.08, "optB88-vdW": 1.05, "RPBE": 1.06}}, "rise_of_the_top_from_the_clean_face_eV": {"rev-vdW-DF2": 2.16, "r²SCAN+rVV10": 2.22, "optB88-vdW": 2.03, "RPBE": 2.39, "range": "0.36 eV, 16% of their mean size (0.19 eV without RPBE)", "signs": "agree"}, "rates": {"about": "By transition-state theory, at kT/h over the highest in free energy of the top and the two sides, with no tunnelling, diffusion or count of equivalent paths. Where two fragments meet, a constant is per site, and is to be multiplied by both coverages. The adsorbate's atoms vibrate harmonically on a rigid slab, with imaginary modes and those under 50 cm⁻¹ raised to that, which understates the entropy of what is loosely bound. They leave out the layer's own vibrations and the entropy of its arrangements. The products apart have no energy here, so no rise to them is counted.", "°C": [200, 300, 400], "forward": {"rev-vdW-DF2_zero_point_change_to_the_top_eV": -0.16, "rev-vdW-DF2_prefactor_over_the_top_at_300_°C_per_s": "2.7e+12", "log10_rate_constant_per_s": {"rev-vdW-DF2": [-0.2, 2.1, 3.6], "r²SCAN+rVV10": [-0.8, 1.6, 3.2], "optB88-vdW": [-1.1, 1.3, 3.0], "RPBE": [-5.1, -2.0, 0.1], "range": [4.9, 4.1, 3.5], "range_without_RPBE": [0.9, 0.8, 0.6]}}}, "in_rev-vdW-DF2": {"apart": {"Rh(acac)(cod)*": "Rh to 1 Rh; C to 1 Rh; O to 1 Rh; Rh to a spectator's O", "O*": "O to 3 Rh"}, "along_the_path": {"before": {"eV_against_the_top_on_the_structures_mesh": -0.84, "parting_C11–H13_Å": 1.1, "forming_H13–O36_Å": 2.56, "bonded": "Rh to 2 Rh; O to 1 Rh (×2); C to 1 Rh (×2); O to 3 Rh"}, "top": {"eV_against_the_top_on_the_structures_mesh": 0.0, "parting_C11–H13_Å": 1.33, "forming_H13–O36_Å": 1.28, "bonded": "Rh to 2 Rh; O to 1 Rh (×2); C to 1 Rh; O to 2 Rh"}, "after": {"eV_against_the_top_on_the_structures_mesh": -0.46, "parting_C11–H13_Å": 2.16, "forming_H13–O36_Å": 0.99, "bonded": "Rh to 2 Rh; O to 1 Rh (×2); C to 1 Rh; O to 2 Rh"}}, "at_the_top": {"bonds_to_the_slab_Å": {"Rh1–Rh(s)": [2.82, 2.99], "O7–Rh(s)": [2.16], "C8–Rh(s)": [2.18], "O15–Rh(s)": [2.15], "O36–Rh(s)": [2.0, 2.02]}, "own_bonds_Å": {"C2–C6": 1.5, "C6–O7": 1.28, "C6–C8": 1.46, "C8–C10": 1.47, "C10–C11": 1.42, "C11–H13": 1.33, "Rh1–O15": 2.14, "C10–O15": 1.32, "Rh1–C16": 2.17, "Rh1–C18": 2.12, "C16–C18": 1.41, "C18–C20": 1.51, "C20–C23": 1.54, "Rh1–C26": 2.15, "C23–C26": 1.52, "Rh1–C28": 2.11, "C26–C28": 1.42, "C28–C30": 1.51, "C16–C33": 1.52, "C30–C33": 1.54}, "bader_charge_e": -0.34, "bader_charges_e": {"Rh1": 0.55, "C2": 0.01, "C6": 0.77, "O7": -1.08, "C8": -0.12, "C10": 0.64, "C11": -0.13, "O15": -1.06, "C16": -0.07, "C18": -0.07, "C20": 0.05, "C23": 0.05, "C26": -0.09, "C28": -0.06, "C30": 0.05, "C33": 0.06, "O36": -0.8}, "work_function_eV": {"the_layer_alone": 6.37, "with_it": 4.74}, "wavenumbers_cm-1": "1259i 41 61 67 70 80 88 101 117 124 164 179 187 191 205 221 231 248 255 266 319 329 353 359 371 390 404 446 451 468 490 494 536 548 592 615 656 661 669 677 765 782 810 824 850 861 863 883 908 941 945 961 965 978 984 985 987 996 996 1056 1076 1141 1159 1163 1167 1200 1213 1217 1229 1247 1271 1272 1280 1285 1317 1322 1336 1352 1356 1363 1392 1411 1414 1421 1434 1435 1441 1448 1461 1471 2903 2907 2913 2945 2955 2960 2982 2990 2997 3004 3005 3006 3017 3028 3028 3048 3055 3104", "to_the_nearest_spectators_Å": ["H19–O(l) 2.19", "O36–O(l) 2.84", "C11–O(l) 2.90"], "structure_Å": "Rh1 0.00 0.00 2.43; C2 4.25 -1.02 3.34; H3 5.28 -0.67 3.22; H4 3.92 -0.75 4.37; H5 4.20 -2.11 3.24; C6 3.31 -0.35 2.38; O7 2.27 -1.00 2.02; C8 3.50 1.06 2.07; H9 4.45 1.45 2.46; C10 2.39 1.98 2.36; C11 2.66 3.18 3.09; H12 3.48 3.10 3.82; H13 3.28 4.01 2.24; H14 1.78 3.74 3.40; O15 1.16 1.73 1.95; C16 -1.60 -1.32 3.05; H17 -2.07 -1.72 2.15; C18 -0.35 -1.87 3.38; H19 0.04 -2.63 2.70; C20 0.29 -1.88 4.75; H21 -0.14 -2.71 5.34; H22 1.36 -2.11 4.61; C23 0.14 -0.53 5.47; H24 -0.81 -0.48 6.02; H25 0.94 -0.42 6.22; C26 0.22 0.61 4.48; H27 1.14 1.21 4.52; C28 -0.91 1.23 3.88; H29 -0.78 2.25 3.49; C30 -2.34 0.84 4.16; H31 -2.65 1.22 5.15; H32 -2.97 1.36 3.42; C33 -2.57 -0.67 4.03; H34 -3.60 -0.86 3.68; H35 -2.48 -1.17 5.01; O36 4.04 4.73 1.52; Rh(s) -0.51 -1.00 -0.15; Rh(s) 0.86 1.29 -0.13; Rh(s) 2.15 -1.00 -0.14; Rh(s) 3.51 1.28 -0.10; Rh(s) 4.75 3.66 -0.03; Rh(s) 3.52 5.94 -0.02; O(l) -0.54 -4.04 1.12; O(l) 6.12 2.82 1.13; O(l) 0.87 4.39 1.15"}}, "notes": ["Some of the clean face's values are from a cell of another width.", "The two faces' tops are bound in unlike ways, so their difference includes a change of path."], "run_times": ["a search for a fragment's layers with the learned potential PET-MAD (133 atoms): 1,316 s on 16 vCPUs (AMD EPYC).", "anneals by molecular dynamics, and relaxations with a learned potential, and not DFT (112 atoms): 91 s on one shared H100.", "relaxations with a learned potential, and not DFT (112 atoms): 1 s on one shared H100.", "rev-vdW-DF2 relaxation of a slab in our DFT code, 5 runs (112 atoms): 83 to 139 s each on 16 vCPUs (AMD EPYC).", "rev-vdW-DF2 single point on a slab in our DFT code, with a search for lower electronic states, 4 runs (112 to 148 atoms): 50 to 1,455 s each on 16 vCPUs (AMD EPYC).", "a search for a fragment's poses with the learned potential PET-MAD (135 atoms): 2,110 s on 16 vCPUs (AMD EPYC).", "a search for a step's saddles with the learned potential PET-MAD, 2 runs (136 to 148 atoms): 3,387 to 3,811 s each on 16 vCPUs (AMD EPYC, Intel Xeon).", "a search for a fragment's poses among spectators with the learned potential PET-MAD (147 atoms): 2,195 s on 16 vCPUs (AMD EPYC).", "rev-vdW-DF2 search for a saddle and its ends in our DFT code, with the learned potential PET-MAD choosing the steps (148 atoms): 2,209 s on 16 vCPUs (AMD EPYC).", "r²SCAN+rVV10 single point on a slab in our DFT code, with a search for lower electronic states, 2 runs (112 to 148 atoms): 305 to 926 s each on 16 vCPUs (AMD EPYC, Intel Xeon).", "optB88-vdW single point on a slab in our DFT code, with a search for lower electronic states, 2 runs (112 to 148 atoms): 109 to 406 s each on 16 vCPUs (AMD EPYC, Intel Xeon).", "RPBE single point on a slab in our DFT code, with a search for lower electronic states, 2 runs (112 to 148 atoms): 99 to 129 s each on 16 vCPUs (AMD EPYC).", "rev-vdW-DF2 force constants of an adsorbate by finite differences in our DFT code, 6 runs (148 atoms): 1,945 to 3,364 s each on 16 vCPUs (AMD EPYC, Intel Xeon)."]}